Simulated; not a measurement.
{"formula": "La2Ni3PdGa4", "space_group": "P-4m2", "property": "Bader charges", "method": {"name": "r²SCAN, with Bader's analysis of the density", "program": "our DFT code", "known_error": "In our tests on over 100 crystals, our DFT code's and VASP's mean charges of an element differed by 0.01 e in the median, and by about 0.3 e at most, in perchlorates, where our DFT code's match a calculation with all the electrons."}, "notes": ["Sites are numbered by element in the order of the structure's list, and are given only where an element's atoms differ by 0.05 e or more.", "A Bader charge is not an oxidation state: in a salt it's usually smaller, and in an alloy it also counts how the atoms share the space.", "Our own script averages the atoms' charges, and gives any maximum of the density on a bond between two like atoms of a non-metal or metalloid to those atoms.", "Electrons between the atoms, as in an electride, count as an atom's unless the density has a maximum there."], "structure": {"cell": {"a": 4.27, "c": 9.803}, "sites": [["La", "2g", 0, 0.5, 0.2528], ["Ni", "1a", 0, 0, 0], ["Ni", "2g", 0, 0.5, 0.6249], ["Pd", "1b", 0.5, 0.5, 0], ["Ga", "1c", 0.5, 0.5, 0.5], ["Ga", "1d", 0, 0, 0.5], ["Ga", "2g", 0, 0.5, 0.8699]], "relaxed_in": "r²SCAN", "starting_structure": "a calculated one from the Alexandria database"}, "values": {"mean_charges_e": {"La": 1.53, "Ni": -0.63, "Pd": -0.83, "Ga": -0.09}, "charges_of_unlike_sites_e": {"Ni1": -0.44, "Ni2": -0.73, "Ga1": -0.13, "Ga2": -0.12, "Ga3": -0.05}, "mean_basin_volumes_Å3": {"La": 21.3, "Ni": 16.6, "Pd": 20.1, "Ga": 16.6}}, "ground_state": {"method": "r²SCAN", "program": "our DFT code", "energy_above_hull_meV_per_atom": 20, "magnetic_order": "none"}, "run_times": {"this_property": ["Our DFT code, r²SCAN single point with Bader charges (10 atoms, 486 k-points): 48 s on 4 vCPUs (AMD EPYC)."]}}